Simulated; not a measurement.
{"formula": "Y2Ag2NpS6", "space_group": "C2/m", "property": "band gap", "method": {"name": "HSE06, without phonons or spin–orbit coupling", "program": "dft", "known_error": "We have no test on such magnets, and in our tests on four magnetic dioxides of actinides HSE06 missed the measured gap by 0.3 eV on average."}, "notes": ["Whether the gap is direct is judged in the zone of the magnetic cell, which is twice as large as the crystal's primitive cell and folds its bands.", "Spin–orbit coupling, which is left out, splits a partly filled f shell, and may change this gap markedly.", "The remaining notes are on the crystal's structure and ground state.", "A partly filled 5f shell has several states in r²SCAN, and a calculation can end in one that is up to 0.1 eV per atom above the lowest, with another gap and another ranking of the magnetic orders.", "The ground state's moments on neptunium are the spins alone, without the orbital moments that spin–orbit coupling brings. The real moments on neptunium, and their order, may be quite different, or they may vanish.", "r²SCAN puts the filled 5f levels of neptunium too high and the empty ones too low, so the real gap may be much wider than r²SCAN's.", "r²SCAN can choose the wrong magnetic order, or give one to a crystal that really has none."], "structure": {"cell": {"a": 6.939, "b": 12.132, "c": 6.463, "beta": 100.6}, "sites": [["Ag", "4g", 0, 0.1246, 0], ["Y", "4h", 0, 0.3344, 0.5], ["Np", "2c", 0, 0, 0.5], ["S", "4i", 0.2873, 0, 0.2716], ["S", "8j", 0.2026, 0.1664, 0.7264]], "relaxed_in": "r²SCAN", "starting_structure": "a calculated one from the Alexandria database"}, "values": {"band_gap_eV": 2.27, "gap_type": "indirect", "least_direct_gap_eV": 2.34, "band_gap_with_spin_orbit_eV": null}, "ground_state": {"method": "r²SCAN", "program": "dft", "energy_above_hull_meV_per_atom": 24, "band_gap_eV": 1.32, "band_gap_with_spin_orbit_eV": 1.22, "magnetic_order": "antiferromagnetic"}, "notes_on_the_results": {"notes": ["HSE06 with spin–orbit coupling isn't set up here for magnets. The change that the coupling makes in r²SCAN would leave a gap of 2.16 eV, but what it does to this partly filled shell there needn't hold in HSE06."]}, "run_times": {"this_property": ["HSE06 single point with band energies, 2 runs (22 atoms, 18 k-points, bands at 9 k-points, spin-polarised): 8.4 to 12 min each on 32 vCPUs (Intel Xeon).", "PBEsol+U single point, 2 runs (22 atoms, 6 k-points, spin-polarised): 24 s to 3.5 min each on 4 vCPUs (Intel Xeon).", "PBEsol+U search for the lowest filling of the orbitals (22 atoms, 6 k-points, spin-polarised, light settings): 2.1 min on 4 vCPUs (Intel Xeon).", "Together these used 11 vCPU-hours."]}}